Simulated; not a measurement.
{"subject": "a clean grain boundary", "material": "HfO2 (monoclinic)", "boundary": "(021) twin boundary", "method": "Plane-wave PAW DFT in our DFT code, at 0 K, without vibrations or spin–orbit coupling. The cell is a periodic bicrystal of 156 atoms, with two equivalent boundaries about 15 Å apart. r²SCAN relaxed its atoms (to 0.01 eV/Å, from a shaken start in place of the program's test for saddles) and its third vector, with the other two held at r²SCAN's bulk lattice. The boundary's energy is the bicrystal's excess over the perfect crystal, on the same k-points in the plane. The work of separation is the energy to part one boundary into two faces in the same repeat, so it has no plastic work and no larger reconstruction. The faces are as the cut leaves them, and may keep part of the boundary. r²SCAN relaxed the faces on a coarser mesh, and their energy is on the bicrystal's. The values in HSE06 and PBEsol are single points on r²SCAN's structures, scaled evenly to each method's own bulk volume. The bicrystal's mesh has 7 k-points (5 in HSE06), a Gaussian smearing of 0.01 eV is extrapolated to none, and the smooth cutoff's middle is 540 eV in r²SCAN, 510 eV in HSE06 and 510 eV in PBEsol. The search for lower electronic states was on for these energies.", "search": "Potentials only proposed the structures. 3,033 trials, many with annealing, varied the grains' slide and the boundary's number of atoms, in one coincidence cell alone, at the crystal's own composition. Most ran on the learned potential NEP89, and the learned potential PET-MAD ranked the best. The first two searches, which were independent, ended on the same energy. r²SCAN relaxed 3 candidates, and this is the lowest that ended soundly, or the simplest within 0.003 J/m² plus 0.7% of it. The cut is the weakest that the potential found among 74 flat and wavy ones.", "lab_check": "Too few measurements could be compared to pass or fail our energies of oxides' boundaries. The mean error of r²SCAN was 0.83 J/m² for 2 loosely measured polycrystals, MgO and Al₂O₃ (45% of their size). Two or three ordered boundaries stood for each.", "our_tests": "These are of samples from all our crystals. Of 62 boundaries searched again, about three times as long and from other seeds, 4 fell by 3 to 5% in energy and no other by over 1%. In 30, grains 1.7 times as thick changed the energy by 1.3% on average (at most 6.5%), and the excess volume by 0.03 Å (10% of its mean). Relaxing 13 again, with no symmetry and the program's own tolerances and test for saddles, left 12 within 0.5%, while one grain of the other transformed. On six, VASP's r²SCAN was within 3% of our DFT code's in the work of separation, and in the energy within 4%, or 0.003 J/m² for a twin of 0.02.", "doubts": ["Its work of separation is an upper bound, as a larger repeat or a further search may find a weaker cut."], "geometry": {"relation": "The upper grain is the lower one turned by 180° about the boundary's normal.", "disorientation_deg": 53, "lower_grain's_directions": {"x": "[100]"}, "r²SCAN_lattice_constants_A": [5.113, 5.182, 5.295], "r²SCAN_beta_deg": 99.5, "space_group": "P2₁/c", "in_series": ["twins by 180° about the boundary's normal"]}, "boundary_energy_J_m2": {"r²SCAN": 1.268, "HSE06": 1.268, "PBEsol": 1.213}, "work_of_separation_J_m2": {"r²SCAN": 2.41, "HSE06": 2.12, "PBEsol": 2.23}, "agreement": "The methods agree on the sign of the boundary's energy, and span 4% of r²SCAN's value. The methods agree on the sign of the work of separation, and span 12% of r²SCAN's value.", "r²SCAN_plain_faces": {"about": "r²SCAN relaxed the perfect crystal's slab, 14 Å thick or more and in its smallest repeat, at the flat cut on this plane that the potential found weakest. Where the grains' planes differ, it's the mean of their two slabs. Those faces may be polar, and then lie far above the reconstructed ones that a real crystal would have. The work to those faces is the work of that cleaving less the boundary's energy.", "work_of_cleaving_the_perfect_crystal_J_m2": 4.3, "work_of_separation_to_those_faces_J_m2": 3.03}, "r²SCAN_form": {"about": "A bond joins unlike atoms within 2.81 Å, so any between like atoms go uncounted. An atom is disturbed if its nearest shells, of twelve or more atoms, lie, as a root mean square, over a tenth of the shortest bond from their places in either grain. A hole's radius is the distance from its middle to the nearest nucleus. Counts are for one boundary.", "excess_volume_A3_per_A2": 0.18, "repeat_in_coincidence_cells": 1, "repeat's_area_A2": 59.6, "the_boundary's_plane_is": "a glide plane", "disturbed_atoms_per_nm2": 48.6, "net_bonds_missing_per_nm2": 3.4, "bonds_cut_in_separation_per_nm2": 20.1, "shortest_distances_A": {"bicrystal": {"Hf–Hf": 3.22, "Hf–O": 1.94, "O–O": 2.4}, "bulk": {"Hf–Hf": 3.31, "Hf–O": 2.04, "O–O": 2.53}}, "roomiest_hole's_radius_A": {"bicrystal": 2.1, "bulk": 2.03}}, "r²SCAN_sites": {"about": "The 12 most disturbed of the boundary's unlike sites, and then the bulk's. The bulk's charges and moments are each element's mean.", "columns": ["element", "height_over_the_boundary_A", "in_each_repeat", "bonds", "shortest_bond_A", "mean_bond_A", "voronoi_volume_A3", "bader_charge_e"], "rows": [["O", 2.86, 2, 3, 2.0, 2.02, 12.2, -1.31], ["Hf", 0.12, 2, 6, 1.94, 2.06, 9.7, 2.62], ["O", 1.4, 2, 3, 2.07, 2.12, 13.7, -1.34], ["O", 0.54, 2, 3, 2.02, 2.08, 13.4, -1.33], ["Hf", 0.1, 2, 7, 2.01, 2.21, 9.9, 2.74], ["Hf", 1.83, 2, 7, 2.0, 2.16, 9.5, 2.72], ["O", 0.05, 2, 4, 2.1, 2.21, 12.2, -1.38], ["O", 1.15, 2, 4, 2.12, 2.25, 12.9, -1.4], ["O", 1.24, 2, 3, 2.04, 2.1, 14.1, -1.35], ["O", 3.37, 2, 3, 2.08, 2.13, 14.9, -1.37], ["O", 1.29, 2, 4, 2.1, 2.22, 12.4, -1.37], ["Hf", 2.84, 2, 7, 2.04, 2.14, 9.3, 2.73], ["Hf", "bulk", null, 7, 2.04, 2.15, 9.2, 2.73], ["O", "bulk", null, 4, 2.14, 2.2, 12.2, -1.36], ["O", "bulk", null, 3, 2.04, 2.08, 13.2, -1.36]]}, "band_edges_eV": {"about": "The bicrystal's levels are of its sampled k-points alone, which can miss their extremes by tenths of an eV, and a level within about 0.05 eV of an edge can't be told from it. The grains' edges are the perfect crystal's, aligned by the potentials at the atoms in their middles, and where the grains differ, the edge nearer to midgap is taken, and their offset alone narrows the cell's gap. A level beyond its edge, or a gap wider than the crystal's, comes from that sampling or the thin grains, and means only that no level was found in the gap there.", "r²SCAN": {"gap": 4.65, "the_perfect_crystal's_gap": 4.59, "highest_filled_level_over_the_valence_edge": -0.11, "lowest_empty_level_over_the_conduction_edge": -0.03}, "HSE06": {"gap": 5.76, "the_perfect_crystal's_gap": 5.71, "highest_filled_level_over_the_valence_edge": -0.12, "lowest_empty_level_over_the_conduction_edge": -0.06}, "PBEsol": {"gap": 4.1, "the_perfect_crystal's_gap": 3.97, "highest_filled_level_over_the_valence_edge": -0.11, "lowest_empty_level_over_the_conduction_edge": 0.03}}, "r²SCAN_other_forms": [{"repeat_in_coincidence_cells": 1, "boundary_energy_J_m2": 1.514, "excess_volume_A3_per_A2": 0.2}, {"repeat_in_coincidence_cells": 1, "boundary_energy_J_m2": 1.587, "excess_volume_A3_per_A2": 0.13}], "r²SCAN_structure": {"about": "The relaxed bicrystal, in Cartesian Å. One boundary lies at z = 15.16, and the other at about -1.", "cell": [[5.113, 0.0, 0.0], [1.743, 11.66, 0.0], [-0.859, -4.688, 30.531]], "atoms": ["O 4.13 5.08 0.02", "O 1.42 3.59 0.14", "O 1.81 6.23 0.21", "Hf 2.22 1.64 0.57", "O 4.08 8.84 0.86", "Hf 5.14 6.91 0.87", "Hf 2.52 4.78 1.55", "Hf 5.61 10.22 1.56", "O 3.40 2.92 1.57", "O 6.33 8.25 1.87", "O 0.85 1.48 2.13", "O 3.24 0.46 2.28", "O 3.60 6.58 2.29", "O 5.88 5.48 2.32", "O 2.20 10.45 2.70", "Hf 2.93 8.49 2.97", "Hf 4.35 2.25 3.21", "O 4.52 9.83 3.48", "O 3.18 4.30 3.52", "Hf 1.68 0.11 3.67", "Hf 4.75 5.58 4.01", "O 5.52 3.56 4.22", "O 2.75 1.87 4.58", "O 5.09 0.82 4.59", "O 1.77 8.50 4.62", "O 4.09 7.49 4.65", "O 1.35 5.78 5.12", "Hf 2.12 3.79 5.33", "Hf 5.17 9.25 5.48", "O 2.32 -0.50 5.66", "O 3.69 5.17 5.91", "Hf 2.53 7.11 6.08", "Hf 3.89 0.86 6.25", "O 6.36 10.55 6.53", "O 5.92 7.86 6.90", "O 3.61 8.89 6.94", "O 3.25 2.77 6.96", "O 0.93 3.80 7.00", "O 0.49 1.11 7.36", "Hf 1.22 -0.86 7.65", "Hf 4.33 4.55 7.82", "O 3.16 6.49 7.99", "O 2.80 0.50 8.24", "Hf 1.68 2.41 8.42", "Hf 4.74 7.87 8.57", "O 5.51 5.88 8.78", "O 2.77 4.17 9.25", "O 5.08 3.16 9.28", "O 0.03 -0.82 9.31", "O 4.11 9.79 9.32", "O 1.34 8.11 9.67", "Hf 2.10 6.08 9.89", "Hf 3.43 -0.11 10.23", "O 3.68 7.36 10.37", "O 2.33 1.83 10.41", "Hf 2.50 9.41 10.68", "Hf 3.93 3.17 10.93", "O 4.65 1.21 11.19", "O 0.98 6.18 11.57", "O 3.25 5.08 11.60", "O 1.87 -0.46 11.62", "O 4.27 -1.48 11.77", "O 0.53 3.41 12.03", "O 3.46 8.74 12.33", "Hf 1.25 1.44 12.34", "Hf 4.33 6.88 12.35", "Hf 1.71 4.75 13.03", "O 2.77 2.82 13.03", "Hf 2.89 -1.64 13.32", "O 5.05 5.43 13.68", "O 5.43 8.07 13.76", "O 2.73 6.58 13.88", "O 4.99 1.34 13.92", "O 2.28 0.37 14.01", "O 1.25 -2.12 14.64", "Hf 3.40 2.26 15.05", "Hf 0.53 -0.22 15.06", "O 2.30 4.30 15.10", "O 3.99 -1.51 15.21", "Hf 1.73 8.10 15.27", "Hf 3.95 5.59 15.28", "O 4.67 3.69 15.70", "O 5.70 6.19 16.31", "O 3.30 7.16 16.40", "O 4.41 0.75 16.45", "O 2.00 2.23 16.56", "O 1.63 -0.39 16.65", "Hf 1.20 4.17 17.00", "O 6.20 8.65 17.26", "Hf 3.41 -1.08 17.28", "Hf 4.69 7.27 17.97", "Hf 0.91 1.04 18.00", "O 5.16 2.89 18.03", "O 2.22 -2.41 18.27", "O 2.59 4.33 18.53", "O 5.31 5.36 18.69", "O -0.17 -0.75 18.72", "O 2.67 0.34 18.78", "O 2.98 7.05 19.13", "Hf 0.52 -2.64 19.39", "Hf 4.18 3.56 19.65", "O 5.76 7.70 19.86", "O 0.26 1.50 20.00", "Hf 1.77 5.73 20.06", "Hf 3.78 0.25 20.47", "O 3.02 2.26 20.69", "O 3.45 5.00 20.97", "O 0.68 3.94 21.02", "O 1.66 -2.62 21.05", "O 4.45 -1.65 21.09", "O 2.08 0.03 21.59", "Hf 1.31 2.01 21.80", "Hf 5.12 8.25 21.86", "O 1.13 6.36 21.98", "O 4.87 0.61 22.44", "Hf 0.88 -1.28 22.57", "Hf 4.69 4.97 22.63", "O 3.91 6.94 22.84", "O -0.20 -3.04 23.34", "O 2.60 -2.07 23.38", "O 5.32 3.04 23.41", "O 2.54 1.98 23.46", "O 2.98 4.71 23.74", "Hf 2.22 6.72 23.96", "Hf 4.23 1.24 24.37", "O 5.74 5.47 24.43", "O 0.24 -0.72 24.57", "Hf 1.81 3.41 24.78", "Hf 3.74 -2.04 25.04", "O 3.01 -0.08 25.30", "O 3.33 6.63 25.65", "O -0.69 -3.94 25.71", "O 0.69 1.61 25.73", "O 3.40 2.64 25.89", "O 2.04 -2.27 26.15", "O 0.83 4.08 26.40", "Hf 5.09 5.93 26.43", "Hf 1.30 -0.30 26.46", "Hf 0.85 -3.61 27.14", "O -0.21 -1.68 27.17", "Hf 4.80 2.80 27.43", "O 4.37 7.36 27.78", "O 4.00 4.74 27.86", "O 1.58 6.22 27.97", "O 2.70 -0.19 28.03", "O 0.29 0.79 28.12", "O 1.33 3.28 28.72", "Hf 2.05 1.38 29.15", "Hf 4.27 -1.13 29.16", "O 0.27 -3.18 29.21", "O 3.70 2.67 29.33", "Hf 3.72 -4.47 29.37", "Hf 2.59 4.71 29.38", "O 3.00 -2.57 29.79", "O 3.72 6.60 30.42", "O 1.01 5.63 30.51"]}, "run_times": ["search for the boundary's low forms, on the learned potential NEP89 (in LAMMPS) and the learned potential PET-MAD, 2 runs: 1,628 to 1,661 s each on 16 vCPUs (AMD EPYC, Intel Xeon).", "r²SCAN relaxation of the bulk, in our DFT code (12 atoms): 27 s on 16 vCPUs (AMD EPYC).", "r²SCAN relaxation of one form of the boundary, with single points of it and of the perfect crystal, in our DFT code, 3 runs (156 atoms): 236 to 303 s each on 16 vCPUs (AMD EPYC, Intel Xeon).", "r²SCAN single points of the bicrystal and the perfect crystal, in our DFT code, 3 runs (156 atoms): 435 to 677 s each on 16 vCPUs (AMD EPYC, Intel Xeon).", "search for the weakest cut, on the learned potential PET-MAD (156 atoms): 218 s on 16 vCPUs (Intel Xeon).", "r²SCAN relaxation and single point of the cleaved cell, in our DFT code (156 atoms): 361 s on 32 vCPUs (AMD EPYC).", "HSE06 relaxation of the bulk, in our DFT code (12 atoms): 187 s on 16 vCPUs (AMD EPYC).", "HSE06 single points of the bicrystal and the perfect crystal, in our DFT code (156 atoms): 128 s on one H100.", "HSE06 single point of the cleaved cell, in our DFT code (156 atoms): 124 s on one H100.", "PBEsol relaxation of the bulk, in our DFT code (12 atoms): 27 s on 16 vCPUs (AMD EPYC).", "PBEsol single points of the bicrystal and the perfect crystal, in our DFT code (156 atoms): 255 s on 16 vCPUs (Intel Xeon).", "PBEsol single point of the cleaved cell, in our DFT code (156 atoms): 231 s on 32 vCPUs (Intel Xeon).", "search for the perfect crystal's weakest flat cut, on the learned potential PET-MAD (84 atoms): 88 s on 8 vCPUs (Intel Xeon).", "r²SCAN relaxation and single point of the cleaved cell, in our DFT code (84 atoms): 226 s on 16 vCPUs (AMD EPYC)."]}